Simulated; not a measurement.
{"formula": "Sr4Pd3Au", "space_group": "Pmm2", "property": "orbital make-up of the electronic states", "method": {"name": "r²SCAN, with Löwdin's projections of the states", "program": "our DFT code", "known_error": "In our tests on 61 crystals, our DFT code and VASP agreed within 0.05 eV on a centre and 1 point on a share nine times in ten, but another choice of orbitals often changes a share by 10 to 60% of itself, and typically moves a centre by 0.1 eV, or by 0.3 for an early metal's d and 0.7 for a metal's p."}, "notes": ["Our DFT code projects the states on free atoms' orbitals, made orthogonal by Löwdin's method, and our own script averages over energy, so counts and shares are approximate.", "A shell's centre is the mean energy of the middle 80% of its filled states, over all its element's atoms, and its marks are the means around their 10% and 90% points. Its count includes its share of the bonds, so a formally empty shell has one too.", "Energies are from the Fermi level, and states are counted down to −12 eV. A shell may have gaps between its marks, so its centre is a mean and needn't be a level. Weight in a distant band can pull a mark far out, and the centre too.", "Densities of states are of both spins, and are converged to about 5%, except beside narrow peaks and in dips. Those at the Fermi level are averaged over about 0.1 eV, so beside a steep edge they take in its tail.", "The empty d shell of Sr is projected on for the shares, and not for the counts.", "The d shell of Sr is wide enough to take in part of the neighbours' states, so its weight at the Fermi level can be too high.", "These states are calculated without spin–orbit coupling, which would split Au 5d."], "caution": "Some of these results are doubtful; see the notes after them.", "structure": {"cell": {"a": 4.253, "b": 4.568, "c": 11.429}, "sites": [["Sr", "1a", 0, 0, 0], ["Sr", "1b", 0, 0.5, 0.2864], ["Sr", "1c", 0.5, 0, 0.5056], ["Sr", "1d", 0.5, 0.5, 0.7748], ["Pd", "1a", 0, 0, 0.7143], ["Pd", "1b", 0, 0.5, 0.5692], ["Pd", "1c", 0.5, 0, 0.2139], ["Au", "1d", 0.5, 0.5, 0.0681]], "relaxed_in": "r²SCAN", "starting_structure": "a calculated one from the Alexandria database"}, "values": {"filled_shells": {"Pd 4d": {"electrons_per_atom": 9.7, "centre_eV": -2.55, "lower_mark_eV": -3.3, "upper_mark_eV": -1.7}, "Au 5d": {"electrons_per_atom": 9.8, "centre_eV": -4.89, "lower_mark_eV": -5.1, "upper_mark_eV": -4.0}}, "states_at_the_fermi_level_per_eV_per_atom": 0.36, "mean_states_per_eV_per_atom_in_ranges_from_the_fermi_level": {"−1.5 to 0 eV": 0.4, "−0.3 to 0 eV": 0.28, "0 to 0.3 eV": 0.45, "0 to 1.5 eV": 0.57}, "shares_at_the_fermi_level_percent": {"Sr 4d": 49, "Pd 4d": 8, "Au 5d": 1, "the rest": 42}, "states_at_the_fermi_level_per_eV_per_atom_of_its_element": {"Sr 4d": 0.35, "Pd 4d": 0.078, "Au 5d": 0.028}}, "ground_state": {"method": "r²SCAN", "program": "our DFT code", "energy_above_hull_meV_per_atom": 0, "magnetic_order": "none"}, "notes_on_the_results": {"notes": ["Within 1.5 eV of the Fermi level the density of states, per eV and atom and averaged over about 0.1 eV, is highest (0.97) at the upper end of that range. Within 1.5 eV of the Fermi level it is lowest (0.16) at −0.50 eV.", "The rest of the states lies in shells that aren't named, such as most elements' outer s, or in no orbital, as between the atoms. At the Fermi level it is so large that the named shells are a poor description. Most metals' empty p shells aren't projected on, so their neighbours' counts and shares take in part of that weight."]}, "run_times": {"this_property": ["Our DFT code, r²SCAN single point with density of states, 2 runs (8 atoms, 192 k-points, 1,440-point k-mesh for the density of states): 48 to 57 s each on 16 vCPUs (AMD EPYC).", "Of these, the runs added for the analysis of the shells (methods run: r²SCAN) used 15 vCPU-minutes.", "Of these, the runs added for the analysis of the Fermi level (methods run: r²SCAN) used 13 vCPU-minutes.", "A calculation may also rest on runs that weren't added for it."]}}